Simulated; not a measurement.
{"property": "hyperfine couplings of a paramagnetic defect, as ESR and ENDOR would see them", "host": "silicon", "formula": "Si", "defect": "Sb on a site of Si next to Te on a site of Si", "symbol": "Sb_Si–Te_Si", "charge": 0, "spin_S": "1/2", "method": "Every coupling is calculated by DFT, and not measured, in the plane-wave PAW program VASP 6.6.1 (a patched build), with the tensors as in Szász, Hornos, Marsman and Gali (Phys. Rev. B 88, 075202). Each is under its method's name: the screened hybrid HSE06; DD-PBE0, an unscreened hybrid with a share of 1/ε∞ = 0.089 of exact exchange (with ε∞ from HSE06 in our DFT code); the meta-GGA r²SCAN; or the GGA PBEsol. With less exact exchange a trapped carrier tends to spread further. The cell has 216 sites, on r²SCAN's lattice from our DFT code, with the Γ point alone, a cutoff of 400 eV and the PAW files Sb_d_GW, Si_GW and Te_GW. The starting structure and the spin came from an earlier search over sites, shapes and spins, in r²SCAN and HSE06 in our DFT code. HSE06 relaxed it at that spin, aiming at forces under 0.05 eV/Å. Each method was then made self-consistent at that one structure and spin, from HSE06's orbitals. To show the one k-point's error, which is probably smaller in the hybrids, PBEsol was also run on a 2×2×2 Monkhorst–Pack mesh. It leaves out the frozen core's polarisation at Sb, Si and Te. The calculation is scalar-relativistic, with no spin–orbit coupling, and so has no g shift and no orbital term. It has no vibrations either. Nuclear spins, moments and abundances are from EasySpin's table, after Stone (IAEA INDC(NDS)-0658 and 0650).", "lab_check": "For nuclei other than transition-metal guests' own, the method passed its check against 73 measured couplings of 45 centres: HSE06's median error in a coupling's size was 7%, with 65 within 30%. DD-PBE0's was 7%, r²SCAN's 10% and PBEsol's 19%. HSE06's median error in 16 measured quadrupole couplings' sizes was 8%, and 58 of 71 centres had the point group of their source's model. Signs weren't checked, and many of the measured values were read from abstracts or from others' tables. Another 8 measured centres have no finished calculation.", "known_error": "In tests in HSE06 on a few centres, the largest coupling of the atom with the most spin changed by up to 7% in a cell twice as large (5 centres, in SiC, AlN, Si₃N₄ and HfO₂), by up to 3% with a higher cutoff and finer grids (9 centres), and by under 1% when relaxed further (10). In the first two of those tests, weaker couplings changed by up to 11% and 6%. All of those were at the Γ point. For five more centres in smaller cells of InGaZnO₄, In₂O₃ and ZnO, three of them at a mean-value point, the higher cutoff and finer grids changed none by over 4%. In narrower gaps the spin reaches further, and the errors are larger: for Se⁺ in Si, in PBEsol, 512 sites on a mesh changed the nearest Si's coupling by about 20%, and a weaker one by over a factor of two. Each PAW file was tested on a few small radicals or free ions, against all-electron X2C in PySCF in the same functional, with the coupling's operator by our own code. Each isotope below has VASP's error in a for the worst test with s-like spin, and for the worst with pure p or d spin, whose a comes from polarisation alone, where there was such a test. Those errors are percentages of the all-electron HSE06 value, and a positive one lies on the side away from zero. With p or d spin, much of r²SCAN's and PBEsol's difference from HSE06 in a is this error in the core's treatment, so b and the atoms' spins compare the functionals more fairly. The field gradients weren't tested in that way. Quadrupole couplings of B, Zn, Ga, Ge and In may be somewhat off. Searching 61 defects again, with three times the random moves, found a lower state at 7 of their 183 stable charges (4%).", "definitions": "Couplings are for H = S·A·I, with the state's whole spin S, and include the sign of the isotope's magnetic moment. The isotropic part a is the contact term. The axial part b is half of the dipolar principal value of largest size, so an axial tensor has a + 2b along its axis and a − b across it. At g = 2, 28.0 MHz splits a line by 1 mT. Vzz is the electric field gradient's principal value of largest size, and η is |Vxx − Vyy|/|Vzz|. In the methods other than HSE06, b and Vzz are from the principal values whose axes lie nearest to HSE06's. An atom's spin is the net spin, in electrons, of all the space that is nearer to it than to any other atom, so a vacancy's is shared among its neighbours. The parts by angular momentum are those within its PAW sphere, which misses much of a diffuse orbital and can take in some of a neighbour's. Places are in Å from the defect's middle. They and the axes are in the Cartesian frame of the primitive cell below. A small v is a vacancy.", "notes": ["In HSE06 24% of the net spin lies on the half of the cell's atoms that are furthest from the defect and from its main spins, so the cell is too small for this state, and its couplings would be quite different in a real crystal."], "structure_in_HSE06": {"in_words": "One Sb lies on a 4-fold site of Si, with 3 Si at 2.54 Å and 1 Te at 3.25 Å. One Te lies between the sites, with 6 Si at 2.56 to 3.21 Å and 1 Sb at 3.25 Å. A 4-fold site of Si is empty, 2.25 Å from the Sb and 1.01 Å from the Te. Those two atoms are 3.25 Å apart.", "atoms_as_element_x_y_z_spin": ["Sb 1.05 -1.07 -1.05 0.01", "Te -0.81 0.83 0.81 0.03", "Si 2.59 -2.59 0.28 0.00", "Si -0.28 -2.59 -2.59 0.00", "Si 2.58 0.28 -2.58 0.00", "Si -1.80 -1.32 1.80 0.09", "Si 1.34 1.81 1.83 0.09", "Si -1.83 1.81 -1.34 0.09", "Si -3.05 3.04 0.23 0.01", "Si -0.23 3.04 3.05 0.01", "Si -3.05 0.23 3.05 0.01"]}, "spin_on_all_atoms_by_element": {"HSE06": {"Sb": 0.01, "Si": 0.97, "Te": 0.03}, "DD-PBE0": {"Sb": 0.01, "Si": 0.96, "Te": 0.03}, "r²SCAN": {"Sb": 0.01, "Si": 0.97, "Te": 0.02}, "PBEsol": {"Sb": 0.01, "Si": 0.96, "Te": 0.03}, "PBEsol on the mesh": {"Sb": 0.01, "Si": 0.95, "Te": 0.03}}, "isotopes": {"¹²⁵Te": {"I": "1/2", "γ/2π_MHz/T": -13.545, "natural_abundance_percent": 7.07, "tests_on_radicals": {"with s-like spin": {"all_electron_a_in_HSE06_MHz": -3150, "VASP's_error_percent": {"HSE06": -4, "r²SCAN": -17, "PBEsol": 0}}, "with pure p spin": {"all_electron_a_in_HSE06_MHz": 307, "VASP's_error_percent": {"HSE06": 92, "r²SCAN": 212, "PBEsol": 50}}, "VASP's_error_in_b_in_HSE06_percent": 3}}, "¹²¹Sb": {"I": "5/2", "γ/2π_MHz/T": 10.255, "Q_barn": -0.543, "natural_abundance_percent": 57.21, "tests_on_radicals": {"with s-like spin": {"all_electron_a_in_HSE06_MHz": 2781, "VASP's_error_percent": {"HSE06": 3, "r²SCAN": -2, "PBEsol": 7}}, "with pure p spin": {"all_electron_a_in_HSE06_MHz": -213, "VASP's_error_percent": {"HSE06": 0, "r²SCAN": 128, "PBEsol": -37}}, "VASP's_error_in_b_in_HSE06_percent": 0}}, "²⁹Si": {"I": "1/2", "γ/2π_MHz/T": -8.465, "natural_abundance_percent": 4.6832, "tests_on_radicals": {"with s-like spin": {"all_electron_a_in_HSE06_MHz": -416, "VASP's_error_percent": {"HSE06": 1, "r²SCAN": -5, "PBEsol": 2}}, "with pure p spin": {"all_electron_a_in_HSE06_MHz": -145, "VASP's_error_percent": {"HSE06": 3, "r²SCAN": -15, "PBEsol": 8}}, "VASP's_error_in_b_in_HSE06_percent": -1}}}, "about_the_shells": "No symmetry was imposed on the runs. The approximate point group has those of the crystal's operations that keep the nearby atoms within 0.07 Å (0.2 Å in a flexible network, if its bonds match), and the main spins and their couplings within 15%, in HSE06 or on a mesh if one was run. Spins and tensors are averaged over it, since the supercell and its k-point often have less symmetry than the defect. Where they split like nuclei by more than that, the group found is too low. A shell is the nuclei of one element that lie about as far from the defect's middle and whose principal values match within about 5% of the largest, by symmetry or by chance. Its values are their mean, and its place, neighbours and axis are those of one of them. Only the defect's own atoms, those with the most spin and the most strongly coupled are given, and none that lies nearly as close to the defect's image in the next cell. The values are for one frozen structure, whose spin can be gathered on fewer atoms than ESR finds. A real centre that hops or tunnels between like distortions shows their average, and one on another of the host's sites may differ.", "approximate_point_group": "C3v", "shells": [{"nucleus": "¹²⁵Te", "count": 1, "role": "the defect's own", "place_Å": "-0.81 0.83 0.81", "from_the_nearest_atom_with_the_most_spin_Å": 2.56, "neighbours": "3 Si at 2.56 to 2.57 Å and 1 Sb at 3.25 Å", "spin_on_each_atom": {"HSE06": 0.026, "DD-PBE0": 0.028, "r²SCAN": 0.021, "PBEsol": 0.029, "PBEsol on the mesh": 0.033}, "spin_in_its_sphere_in_HSE06": {"s": 0.026, "p": -0.004, "d": 0.005}, "isotropic_a_MHz": {"HSE06": -1984, "DD-PBE0": -1769, "r²SCAN": -1854, "PBEsol": -1407, "PBEsol on the mesh": -1321}, "axial_b_MHz": {"HSE06": -47.5, "DD-PBE0": -40.2, "r²SCAN": -49.8, "PBEsol": -30.5, "PBEsol on the mesh": -35.0}, "principal_values_in_HSE06_MHz": [-2079, -1936, -1936], "axis_of_b_in_HSE06": "0.58 -0.58 -0.58"}, {"nucleus": "¹²¹Sb", "count": 1, "role": "the defect's own", "caution": "Some of these results are doubtful; see the notes after them.", "place_Å": "1.05 -1.07 -1.05", "from_the_nearest_atom_with_the_most_spin_Å": 4.05, "neighbours": "3 Si at 2.54 Å and 1 Te at 3.25 Å", "spin_on_each_atom": {"HSE06": 0.009, "DD-PBE0": 0.009, "r²SCAN": 0.009, "PBEsol": 0.008, "PBEsol on the mesh": 0.012}, "spin_in_its_sphere_in_HSE06": {"p": 0.001, "d": 0.001}, "isotropic_a_MHz": {"HSE06": -14.6, "DD-PBE0": -8.24, "r²SCAN": -7.89, "PBEsol": 6.73, "PBEsol on the mesh": -1.94}, "axial_b_MHz": {"HSE06": 1.83, "DD-PBE0": 1.74, "r²SCAN": 2.0, "PBEsol": 1.27, "PBEsol on the mesh": 4.46}, "principal_values_in_HSE06_MHz": [-16.4, -16.4, -10.9], "axis_of_b_in_HSE06": "0.58 -0.58 -0.58", "quadrupole_coupling_eQVzz/h_MHz": {"HSE06": 218, "DD-PBE0": 192, "r²SCAN": 201, "PBEsol": 157, "PBEsol on the mesh": 173}, "η_in_HSE06": 0.0, "notes_on_the_results": {"caution": ["Between the one k-point and the mesh, PBEsol differs by over a third in this shell's largest hyperfine coupling, so every method is rough there."]}}, {"nucleus": "²⁹Si", "count": 3, "role": "the one with the most spin in HSE06", "place_Å": "1.34 1.81 1.83", "neighbours": "3 Si at 2.33 to 2.34 Å and 1 Te at 2.57 Å", "spin_on_each_atom": {"HSE06": 0.09, "DD-PBE0": 0.084, "r²SCAN": 0.092, "PBEsol": 0.071, "PBEsol on the mesh": 0.064}, "spin_in_its_sphere_in_HSE06": {"s": 0.002, "p": 0.03}, "isotropic_a_MHz": {"HSE06": -11.8, "DD-PBE0": -8.68, "r²SCAN": -19.0, "PBEsol": -7.53, "PBEsol on the mesh": -10.9}, "axial_b_MHz": {"HSE06": -9.73, "DD-PBE0": -9.17, "r²SCAN": -10.4, "PBEsol": -7.67, "PBEsol on the mesh": -6.83}, "principal_values_in_HSE06_MHz": [-31.2, -2.11, -2.03], "axis_of_b_in_HSE06": "0.59 0.57 0.57"}, {"nucleus": "²⁹Si", "count": 3, "place_Å": "-5.72 5.72 0.25", "from_the_nearest_atom_with_the_most_spin_Å": 5.75, "neighbours": "4 Si at 2.34 to 2.36 Å", "spin_on_each_atom": {"HSE06": 0.005, "DD-PBE0": 0.005, "r²SCAN": 0.005, "PBEsol": 0.005, "PBEsol on the mesh": 0.006}, "spin_in_its_sphere_in_HSE06": {"s": 0.002, "p": 0.001}, "isotropic_a_MHz": {"HSE06": -21.7, "DD-PBE0": -21.4, "r²SCAN": -20.8, "PBEsol": -22.4, "PBEsol on the mesh": -16.2}, "axial_b_MHz": {"HSE06": -0.33, "DD-PBE0": -0.34, "r²SCAN": -0.36, "PBEsol": -0.34, "PBEsol on the mesh": -0.28}, "principal_values_in_HSE06_MHz": [-22.3, -21.4, -21.2], "axis_of_b_in_HSE06": "0.69 -0.69 -0.20"}, {"nucleus": "²⁹Si", "count": 6, "place_Å": "-0.24 -5.21 5.69", "from_the_nearest_atom_with_the_most_spin_Å": 5.72, "neighbours": "4 Si at 2.35 to 2.36 Å", "spin_on_each_atom": {"HSE06": 0.006, "DD-PBE0": 0.006, "r²SCAN": 0.007, "PBEsol": 0.006, "PBEsol on the mesh": 0.007}, "spin_in_its_sphere_in_HSE06": {"s": 0.002, "p": 0.001}, "isotropic_a_MHz": {"HSE06": -21.5, "DD-PBE0": -20.9, "r²SCAN": -20.6, "PBEsol": -21.3, "PBEsol on the mesh": -16.4}, "axial_b_MHz": {"HSE06": -0.32, "DD-PBE0": -0.31, "r²SCAN": -0.35, "PBEsol": -0.25, "PBEsol on the mesh": -0.33}, "principal_values_in_HSE06_MHz": [-22.2, -21.2, -21.2], "axis_of_b_in_HSE06": "0.75 -0.45 0.50"}, {"nucleus": "²⁹Si", "count": 3, "place_Å": "-5.69 0.24 0.24", "from_the_nearest_atom_with_the_most_spin_Å": 4.46, "neighbours": "4 Si at 2.36 Å", "spin_on_each_atom": {"HSE06": 0.002, "DD-PBE0": 0.003, "r²SCAN": 0.002, "PBEsol": 0.003, "PBEsol on the mesh": 0.004}, "spin_in_its_sphere_in_HSE06": {"s": 0.002}, "isotropic_a_MHz": {"HSE06": -21.6, "DD-PBE0": -21.9, "r²SCAN": -21.1, "PBEsol": -24.1, "PBEsol on the mesh": -18.7}, "axial_b_MHz": {"HSE06": 0.12, "DD-PBE0": 0.11, "r²SCAN": 0.15, "PBEsol": 0.09, "PBEsol on the mesh": 0.1}, "principal_values_in_HSE06_MHz": [-21.8, -21.6, -21.3], "axis_of_b_in_HSE06": "0.07 0.71 0.71"}, {"nucleus": "²⁹Si", "count": 3, "place_Å": "5.22 0.23 0.24", "from_the_nearest_atom_with_the_most_spin_Å": 4.48, "neighbours": "4 Si at 2.36 Å", "spin_on_each_atom": {"HSE06": 0.002, "DD-PBE0": 0.002, "r²SCAN": 0.002, "PBEsol": 0.003, "PBEsol on the mesh": 0.003}, "spin_in_its_sphere_in_HSE06": {"s": 0.002}, "isotropic_a_MHz": {"HSE06": -15.0, "DD-PBE0": -15.7, "r²SCAN": -15.1, "PBEsol": -17.9, "PBEsol on the mesh": -13.2}, "axial_b_MHz": {"HSE06": -0.14, "DD-PBE0": -0.12, "r²SCAN": -0.16, "PBEsol": -0.09, "PBEsol on the mesh": -0.06}, "principal_values_in_HSE06_MHz": [-15.3, -14.9, -14.9], "axis_of_b_in_HSE06": "0.59 -0.57 -0.57"}, {"nucleus": "²⁹Si", "count": 3, "place_Å": "-4.34 -1.12 -1.12", "from_the_nearest_atom_with_the_most_spin_Å": 3.87, "neighbours": "4 Si at 2.35 to 2.36 Å", "spin_on_each_atom": {"HSE06": 0.011, "DD-PBE0": 0.011, "r²SCAN": 0.011, "PBEsol": 0.011, "PBEsol on the mesh": 0.01}, "spin_in_its_sphere_in_HSE06": {"s": 0.001, "p": 0.001, "d": 0.001}, "isotropic_a_MHz": {"HSE06": -8.89, "DD-PBE0": -7.48, "r²SCAN": -8.27, "PBEsol": -5.98, "PBEsol on the mesh": -5.34}, "axial_b_MHz": {"HSE06": -0.82, "DD-PBE0": -0.77, "r²SCAN": -0.94, "PBEsol": -0.65, "PBEsol on the mesh": -0.63}, "principal_values_in_HSE06_MHz": [-10.5, -8.13, -8.02], "axis_of_b_in_HSE06": "0.76 -0.46 -0.46"}], "agreement_between_methods": {"about": "Each is against HSE06. The overlap is 1 − Σ|s − s′|/Σ(|s| + |s′|) over all atoms, and is 1 where their spins are the same. The counts and the mean are over the shells above that have a principal value of 5 MHz or more in HSE06, and the mean is of the changes' sizes, in the principal value whose axis lies nearest to that of HSE06's largest.", "DD-PBE0": {"overlap_of_the_atoms'_spins": 0.98, "shells_with_the_same_sign_of_a": "8 of 8", "same_strongest_shell": true, "mean_change_in_the_largest_principal_value_percent": 11}, "r²SCAN": {"overlap_of_the_atoms'_spins": 0.98, "shells_with_the_same_sign_of_a": "8 of 8", "same_strongest_shell": true, "mean_change_in_the_largest_principal_value_percent": 11}, "PBEsol": {"overlap_of_the_atoms'_spins": 0.93, "shells_with_the_same_sign_of_a": "7 of 8", "same_strongest_shell": true, "mean_change_in_the_largest_principal_value_percent": 32}}, "host_crystal": {"space_group": "Fd-3m", "primitive_cell_Å": ["0.0000 2.7221 -2.7221", "-2.7221 -2.7221 0.0000", "0.0000 2.7221 2.7221"], "supercell_matrix": [[-3, -6, -3], [-3, 0, 3], [-3, 0, -3]], "nearest_image_Å": 16.3}, "run_times": ["a rough start in PBEsol or PBEsol+U, an HSE06 relaxation, and the couplings in HSE06 and then in the three other methods, and in PBEsol on a mesh, in VASP (216 atoms): 8,876 s on 32 vCPUs (AMD EPYC)."]}